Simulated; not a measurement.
{"formula": "MnRu4Al5", "space_group": "P4/mmm", "property": "electric field gradients and quadrupole couplings", "method": {"name": "r²SCAN", "program": "dft", "known_error": "In our tests on 74 crystals, none a known magnet or with a U, 83 quadrupole couplings lay typically 10% from the measured ones, but small ones can be far off, and in four salts with nearly degenerate d orbitals Fe's Mössbauer splittings were mostly 1.6 to 3 times too large."}, "notes": ["The gradients are for atoms at rest. Vzz is the tensor's principal value of largest size. A coupling is the size of eQVzz/h, for the isotope's tabulated quadrupole moment Q (Stone, IAEA, INDC(NDS)-0833, 2021). A site's number counts its element's sites in the structure's order.", "The gradients are those of the magnetic state, whose order, uneven filling of the orbitals or slight distortion can give a site a gradient or an asymmetry that the structure's symmetry forbids. Where it makes a site's atoms differ, the largest is given. An NQR line leaves out the hyperfine field of that order, which would split it.", "The remaining notes are on the crystal's structure and ground state.", "r²SCAN can give a metal moments that are too large, or that the real one lacks, and can choose the wrong order."], "caution": "Some of these results are doubtful; see the notes after them.", "values": {"sites": {"Mn": {"Vzz_1e21_V_per_m2": -1.96, "asymmetry": 0.0, "isotope": "55Mn", "quadrupole_coupling_size_MHz": 15.6, "highest_NQR_line_MHz": 4.69}, "Ru1": {"Vzz_1e21_V_per_m2": 1.18, "asymmetry": 0.0, "isotope": "101Ru", "quadrupole_coupling_size_MHz": 13.1, "highest_NQR_line_MHz": 3.92}, "Ru2": {"Vzz_1e21_V_per_m2": -1.54, "asymmetry": 0.0, "isotope": "101Ru", "quadrupole_coupling_size_MHz": 17.1, "highest_NQR_line_MHz": 5.14}, "Al1": {"Vzz_1e21_V_per_m2": -0.08, "asymmetry": 0.0, "Vzz_axis": "along c", "isotope": "27Al", "quadrupole_coupling_size_MHz": 0.27, "highest_NQR_line_MHz": 0.081}, "Al2": {"Vzz_1e21_V_per_m2": 0.81, "asymmetry": 0.0, "Vzz_axis": "along c", "isotope": "27Al", "quadrupole_coupling_size_MHz": 2.89, "highest_NQR_line_MHz": 0.866}, "Al3": {"Vzz_1e21_V_per_m2": -0.09, "asymmetry": 0.0, "Vzz_axis": "along c (towards a neighbouring Al)", "isotope": "27Al", "quadrupole_coupling_size_MHz": 0.334, "highest_NQR_line_MHz": 0.1}}}, "structure": {"cell": {"a": 3.025, "c": 14.723}, "sites": [["Mn", "1a", 0, 0, 0], ["Ru", "2g", 0, 0, 0.1964], ["Ru", "2g", 0, 0, 0.3994], ["Al", "1d", 0.5, 0.5, 0.5], ["Al", "2h", 0.5, 0.5, 0.1091], ["Al", "2h", 0.5, 0.5, 0.3006]], "relaxed_in": "r²SCAN", "starting_structure": "a calculated one from the Alexandria database"}, "ground_state": {"method": "r²SCAN", "program": "dft", "energy_above_hull_meV_per_atom": 52, "magnetic_order": "antiferromagnetic"}, "notes_on_the_results": {"notes": ["By Löwdin's projections, Al1's p orbital along the axis of Vzz holds 0.71 electrons, and the two across it 0.70 each on average; Al2's p orbital along the axis of Vzz holds 0.79 electrons, and the two across it 0.78 each on average; Al3's p orbital along the axis of Vzz holds 0.71 electrons, and the two across it 0.71 each on average. These counts move charge from anions to cations, so they compare only between sites with like neighbours, and to about 0.03 electron. In our tests an imbalance of under 0.2 electron followed the gradient poorly.", "At Mn, Ru1 and Ru2, a coarser mesh of k-points may change the gradient by up to a quarter, or by 0.04 × 10²¹ V/m² where it is small."]}, "run_times": {"this_property": ["r²SCAN single point with electric field gradients, 2 runs (20 atoms, spin-polarised): 15 s (324 k-points) and 24 s (726 k-points) on 16 vCPUs (AMD EPYC).", "r²SCAN single point (20 atoms, 512 k-points, spin-polarised): 29 s on 16 vCPUs (AMD EPYC).", "Together these used 18 vCPU-minutes."]}}